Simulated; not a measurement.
{"formula": "NaCe5Te8", "space_group": "I-4", "property": "orbital make-up of the electronic states", "method": {"name": "r²SCAN+rVV10, with Löwdin's projections of the states", "program": "our DFT code", "known_error": "In our tests on 61 crystals, our DFT code and VASP agreed within 0.05 eV on a centre and 1 point on a share nine times in ten, but another choice of orbitals often changes a share by 10 to 60% of itself, and typically moves a centre by 0.1 eV, or by 0.3 for an early metal's d and 0.7 for a metal's p."}, "notes": ["Our DFT code projects the states on free atoms' orbitals, made orthogonal by Löwdin's method, and our own script averages over energy, so counts and shares are approximate.", "The values leave out spin–orbit coupling.", "The remaining notes are on the crystal's structure and ground state.", "r²SCAN leaves the 4f electron of trivalent Ce at the Fermi level, which can make an insulator a metal. A partly filled 4f shell has several states in r²SCAN, and a calculation can end in one that is up to 0.1 eV per atom above the lowest.", "r²SCAN+rVV10 can choose the wrong magnetic order, or give one to a crystal that really has none."], "caution": "The crystal's structure or ground state is in some doubt; see the notes after the results.", "structure": {"cell": {"a": 9.565, "c": 9.639}, "sites": [["Na", "2a", 0, 0, 0], ["Ce", "2c", 0, 0.5, 0.25], ["Ce", "8g", 0.1265, 0.2531, 0.6292], ["Te", "8g", 0.0742, 0.3235, 0.9524], ["Te", "8g", 0.0752, 0.1789, 0.3095]], "relaxed_in": "r²SCAN+rVV10", "starting_structure": "a calculated one, made by putting other elements into a structure from the Materials Project or the Crystallography Open Database and relaxing it with the learned potential PET-OMat"}, "values": {"filled_shells": null, "shares_of_the_band_edges_percent": null}, "ground_state": {"method": "r²SCAN+rVV10", "program": "our DFT code", "energy_above_hull_meV_per_atom": 0, "magnetic_order": "ferrimagnetic", "kind_of_order_is_decided_in_this_method": false}, "notes_on_the_results": {"notes": ["A run for this analysis departs from the ground state's: a moment differs by 2.07 μB. So one of the two isn't converged, or they are in different states. For that reason its figures, which follow, don't count as the crystal's values. Filled states per atom, of the shells that this analysis covers, with their centre, and in brackets their mean energies around the 10% and the 90% mark: Ce 5d, 1.9 electrons at −2.94 eV (−9.11 to −1.08); Ce 4f, 1.2 electrons at −0.16 eV (−1.45 to −0.01); Te 5s, 1.7 electrons at −10.73 eV (−11.26 to −9.72); Te 5p, 4.5 electrons at −2.35 eV (−3.81 to −0.87). Energies are from the valence-band top, and states are counted down to −12 eV, or −17 for Ce 5d, Te 5s and Te 5p. A shell may have gaps between its marks, and a little weight in a distant band can pull either one far out. The d shell of Ce is wide enough to take in part of its neighbours' states, so its count can be too high.", "A run for this analysis departs from the ground state's: a moment differs by 2.07 μB. So one of the two isn't converged, or they are in different states. For that reason its figures, which follow, don't count as the crystal's values. States within 0.3 eV of the valence-band top: 98% Ce 4f, 1% Te 5p and 1% Ce 5d. The highest filled state itself is 97% Ce 4f and 2% Te 5p. States within 0.3 eV of the conduction-band bottom: 93% Ce 4f, 5% Ce 5d and 1% Te 5p. The lowest empty state itself is 79% Ce 4f, 18% Ce 5d and 1% Te 5p. The analysis covers only Ce 5d, Ce 4f, Te 5s and Te 5p, so any other shell, such as the s of Na and Ce, counts among the other orbitals, however large its part. The other spin's edge lies 0.03 eV below the top and 0.00 eV above the bottom. The top and the bottom have the same spin.", "The remaining notes are on the crystal's structure and ground state.", "The magnetic order is undecided, since the lowest states are too close to rank with confidence.", "The magnetic order is in doubt, since the runs that ranked the orders may have filled the orbitals differently.", "Beside the open 4f shell of trivalent Ce, the gap in r²SCAN+rVV10 usually opens at the 4f levels, and one of this size was typically a third of HSE06's in our tests."]}, "run_times": {"this_property": ["Our DFT code, r²SCAN+rVV10 single point with density of states, with its SCF unconverged, 2 runs (14 atoms, 8×8×8 k-mesh for the density of states, spin-polarised): 25 min (5×5×5 k-mesh) and 36 min (6×6×6 k-mesh) on 16 vCPUs (Intel Xeon).", "Our DFT code, r²SCAN+rVV10 single point with density of states, 2 runs (14 atoms, 8×8×8 k-mesh for the density of states, spin-polarised): 25 min (5×5×5 k-mesh) and 41 min (6×6×6 k-mesh) on 32 vCPUs (Intel Xeon).", "Together these used 51 vCPU-hours."]}}